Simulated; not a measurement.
{"formula": "Nb3Cu2N", "space_group": "P4_132", "property": "orbital make-up of the electronic states", "method": {"name": "r²SCAN, with Löwdin's projections of the states", "program": "our DFT code", "known_error": "In our tests on 61 crystals, our DFT code and VASP agreed within 0.05 eV on a centre and 1 point on a share nine times in ten, but another choice of orbitals often changes a share by 10 to 60% of itself, and typically moves a centre by 0.1 eV, or by 0.3 for an early metal's d and 0.7 for a metal's p."}, "notes": ["Our DFT code projects the states on free atoms' orbitals, made orthogonal by Löwdin's method, and our own script averages over energy, so counts and shares are approximate.", "A shell's centre is the mean energy of the middle 80% of its filled states, over all its element's atoms, and its marks are the means around their 10% and 90% points. Its count includes its share of the bonds, so a formally empty shell has one too.", "What a shell has below the lowest energy that is counted, as in the 2s bands of N, O and F, is left out, so its count can be short.", "Energies are from the Fermi level, and states are counted down to −12 eV. A shell may have gaps between its marks, so its centre is a mean and needn't be a level. Weight in a distant band can pull a mark far out, and the centre too.", "Densities of states are of both spins, and are converged to about 5%, except beside narrow peaks and in dips. Those at the Fermi level are averaged over about 0.1 eV, so beside a steep edge they take in its tail.", "The rest of the states lies in shells that aren't named, such as most elements' outer s, or in no orbital, as between the atoms. Most metals' empty p shells aren't projected on, so their neighbours' counts and shares take in part of that weight."], "structure": {"cell": {"a": 6.889}, "sites": [["Nb", "12d", 0.125, 0.2069, 0.4569], ["Cu", "8c", 0.0721, 0.0721, 0.0721], ["N", "4a", 0.375, 0.375, 0.375]], "relaxed_in": "r²SCAN", "starting_structure": "a calculated one from the Alexandria database"}, "values": {"filled_shells": {"Nb 4d": {"electrons_per_atom": 4.1, "centre_eV": -2.38, "lower_mark_eV": -5.8, "upper_mark_eV": -0.4}, "Cu 3d": {"electrons_per_atom": 9.6, "centre_eV": -3.13, "lower_mark_eV": -3.9, "upper_mark_eV": -1.9}, "N 2p": {"electrons_per_atom": 4.0, "centre_eV": -5.58, "lower_mark_eV": -7.0, "upper_mark_eV": -3.3}}, "states_at_the_fermi_level_per_eV_per_atom": 0.73, "mean_states_per_eV_per_atom_in_ranges_from_the_fermi_level": {"−1.5 to 0 eV": 0.79, "−0.3 to 0 eV": 0.68, "0 to 0.3 eV": 0.63, "0 to 1.5 eV": 0.44}, "shares_at_the_fermi_level_percent": {"Nb 4d": 71, "Cu 3d": 10, "N 2p": 4, "the rest": 15}, "states_at_the_fermi_level_per_eV_per_atom_of_its_element": {"Nb 4d": 1.04, "Cu 3d": 0.22, "N 2p": 0.17}}, "ground_state": {"method": "r²SCAN", "program": "our DFT code", "energy_above_hull_meV_per_atom": 43, "magnetic_order": "none"}, "notes_on_the_results": {"notes": ["Within 1.5 eV of the Fermi level the density of states, per eV and atom and averaged over about 0.1 eV, is highest (1.05) at −1.30 eV. Within 1.5 eV of the Fermi level it is lowest (0.23) at +0.70 eV."]}, "run_times": {"this_property": ["Our DFT code, r²SCAN single point with density of states (24 atoms, 5×5×5 k-mesh, 10×10×10 k-mesh for the density of states): 86 s on 16 vCPUs (Intel Xeon)."]}}